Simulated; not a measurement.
{"formula": "TlLaTeSe", "space_group": "R3m", "property": "relaxed structure and formation energy", "method": {"name": "r²SCAN+rVV10", "program": "our DFT code"}, "notes": ["A learned potential took the relaxation's first steps, and DFT finished it. No distortion of lower symmetry was looked for, except any that an order of spins or orbitals brings, so the crystal may be unstable against one.", "The values with spin–orbit coupling rest on a further run, with no atom moved. All the others leave it out. In our tests on six compounds, our DFT code and VASP differed by 0.01 eV per atom on average in the coupling's effect on the formation energy.", "The hull is built from a list of measured and predicted phases of these elements, in the same method. Most of those were relaxed by a learned potential and then loosely by DFT, which in a few left the potential's cell as it was.", "Without spin–orbit coupling, which lowers free atoms of Tl, Pb, Bi and Po, the cohesive energy is too high.", "Our list of phases has no other structure of this formula, so none was compared.", "The gap in r²SCAN+rVV10 is typically 20 to 30% too narrow, by our tests."], "values": {"formation_energy_eV_per_atom": -1.479, "energy_above_hull_meV_per_atom": 32, "cohesive_energy_eV_per_atom": 4.43, "band_gap_eV": 1.52, "gap_is_direct": false, "least_direct_gap_eV": 2.24, "density_g_per_cm3": 6.63, "volume_Å3_per_atom": 34.42, "magnetic_order": "none", "formation_energy_with_spin_orbit_eV_per_atom": -1.443, "band_gap_with_spin_orbit_eV": 1.45, "least_direct_gap_with_spin_orbit_eV": 2.08, "dimensions_of_bonding": 3, "is_polar": true, "nearest_neighbours_Å": {"La–Se": 3.01, "La–Te": 3.24, "Tl–Te": 3.39}, "neighbours": {"Tl": "3 Te at 3.39 Å and 3 Se at 3.42 Å [TlTe₃Se₃ octahedron, angles 82 to 97°]", "La": "3 Se at 3.01 Å and 3 Te at 3.24 Å [LaSe₃Te₃ octahedron, angles 87 to 97°]", "Te": "3 La at 3.24 Å and 3 Tl at 3.39 Å", "Se": "3 La at 3.01 Å and 3 Tl at 3.42 Å"}, "lowest_mixture_of_other_formulas": [{"formula": "La2Se3", "space_group": "Pnma", "share_of_atoms": 0.417, "formation_energy_eV_per_atom": -2.356, "structure_is_by_analogy": true}, {"formula": "Tl9LaTe6", "space_group": "I4/m", "share_of_atoms": 0.333, "formation_energy_eV_per_atom": -0.597, "structure_is_from": "the Materials Project"}, {"formula": "TlLaTe2", "space_group": "R-3m", "share_of_atoms": 0.25, "formation_energy_eV_per_atom": -1.321, "structure_is_by_analogy": true}], "energy_above_that_mixture_meV_per_atom": 32}, "structure": {"cell": {"a": 4.511, "c": 23.439}, "sites": [["Tl", "3a", 0, 0, 0], ["La", "3a", 0, 0, 0.4922], ["Te", "3a", 0, 0, 0.2411], ["Se", "3a", 0, 0, 0.7615]], "relaxed_in": "r²SCAN+rVV10", "before_relaxation": {"source": "a calculated one from the Open Quantum Materials Database", "space_group": "R3m", "cell": {"a": 4.527, "c": 23.66}, "sites": [["Tl", "3a", 0, 0, 0], ["La", "3a", 0, 0, 0.4923], ["Te", "3a", 0, 0, 0.2402], ["Se", "3a", 0, 0, 0.7618]]}}, "notes_on_the_results": {"notes": ["Through its 3 Te and 3 Se, Tl shares edges with 6 Tl and 6 La, and corners with 6 La. Through its 3 Te and 3 Se, La shares edges with 6 Tl and 6 La, and corners with 6 Tl.", "The formation energy is relative to hcp Tl, double hcp La, trigonal Te and trigonal Se.", "No moments survive from a start with parallel spins.", "The band gap is indirect, from the zone-boundary point k = (0, 0, 1.5) to the zone-boundary point k = (0, 0.5, 1). The least direct gap lies at a point near k = (0, 0.06, 1.46). Here k is in the reciprocal axes of the conventional cell."], "on_the_method": {"known_error": "On compounds with a large volume per atom in our tests, it missed measured formation enthalpies by 0.06 eV per atom and volumes by 1.7% on average. Its competing phases and elements may have used any of our builds. Put on one zero, their energies agreed within 0.13 meV per atom in nine of ten, but about one magnetic run in fifty ended in another state."}}, "run_times": {"relaxation_and_ground_state": ["The learned potential PET-MAD, first guess at the structure, which DFT may not use (4 atoms): 7 s on 4 vCPUs (AMD EPYC).", "Our DFT code, r²SCAN+rVV10 single point, 2 runs (4 atoms): 4 s (49 k-points) and 8 s (64 k-points, spin-polarised) on 4 vCPUs (AMD EPYC).", "Our DFT code, r²SCAN+rVV10 relaxation, 2 runs (4 atoms): 11 s (64 k-points, 6 steps) and 14 s (256 k-points, 5 steps) on 4 vCPUs.", "Our DFT code, r²SCAN+rVV10 single point with band energies, 4 runs (4 atoms, 64 k-points): from 6 s (bands at 11 k-points) to 9 s (bands at 19 k-points) on 4 vCPUs, summing to 30 s.", "Our DFT code, r²SCAN+rVV10+SOC single point with band energies (4 atoms, 49 k-points, bands at 10 k-points): 9 s on 4 vCPUs (AMD EPYC).", "Together these used 5.5 vCPU-minutes."]}}